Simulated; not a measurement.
{"material": "amorphous Si₈₁Y₁₄Al₅ oxynitride with 56% N", "family": "silicate glasses and oxynitrides", "design": {"base": "Si", "second": "Y", "second_percent": 14, "third": "Al", "third_percent": 5, "fourth": null, "fourth_percent": 0, "nitrogen": 56}, "nominal_atomic_percent": {"Al": 2.01, "N": 33.49, "O": 26.32, "Si": 32.55, "Y": 5.63}, "method": "One cell of this glass, which learned potentials quenched from the melt and DFT then relaxed. One cell's values scatter about the glass's. Springs kept the hot anions from pairing. So fast a quench leaves more disorder than a real glass has, and the composition may really crystallise or unmix. VASP then calculated the cells in r²SCAN+rVV10 at one k-point, without spin. A cell counts as relaxed if no force is over 0.15 eV/Å. A learned potential proposes how the ions follow a strain or a field, and directions in which it slides are pinned. That can leave one cell's modulus a fifth too high. The moduli are Voigt's averages, an upper bound. Neighbours are counted within 1.32 times the cation's usual distance to its three nearest anions, and their means are over the cations. The mean bond length averages each kind of bond's median. The formation energy is from the elements' crystals and molecules, whose runs had their own cutoff and k-meshes, with no correction. The electrons' responses are plain r²SCAN's. The spectrum is of independent electrons on a finer mesh, with the empty bands raised by HSE06's shift. Tauc's line is fitted where α is 30,000 to 200,000 per cm, and no gap is given where it ends well below the cells' lowest transitions. The index is at 633 nm, from ε∞ in a finite field, with that spectrum's dispersion.", "check_against_measurements": {"summary": "Against measurements on dense films and bulk glasses of oxides and oxynitrides, this method's mean error, and its root-mean-square error in a change, were: density 1% low and 5% (45 cases); Young's modulus 18% low and 21% (29 cases); index 1% high and 3% (34 cases); dielectric constant κ 3% low and 37% (76 cases); Tauc gap 13% low and 23% (31 cases, and 1 with no value). Over amorphous materials of all sorts, they were 1% high and 2% for 50 bond lengths, and 1% high and 13% for 53 coordination numbers. No formation energy or thermal conductivity was compared.", "properties": {"density": {"bar": "met", "least_change_taken_as_resolved": "12%"}, "Young's modulus": {"bar": "missed, with an error in a change of 21% (23% among films), against a bar of 11% and 64% for predicting no change", "least_change_taken_as_resolved": "26%"}, "refractive index": {"bar": "missed, with an error in a change of 4.1% among films, against a bar of 3.5% and 19% for predicting no change", "least_change_taken_as_resolved": "7%"}, "dielectric constant κ": {"bar": "missed, with an error in a change of 37% (45% among films), against a bar of 15% and 90% for predicting no change", "least_change_taken_as_resolved": "45%"}, "Tauc gap": {"bar": "missed, with an error in a change of 23%, against a bar of 9% and 39% for predicting no change", "least_change_taken_as_resolved": "26%"}, "mean bond length": {"bar": "missed, with an error in a change of 2.7% among films, against a bar of 2% and 22% for predicting no change", "least_change_taken_as_resolved": "4%"}, "mean coordination number": {"bar": "missed, with an error in a change of 13% (15% among films), against a bar of 10% and 69% for predicting no change", "least_change_taken_as_resolved": "17%"}}}, "atoms_in_the_cell": {"Al": 2, "N": 34, "O": 27, "Si": 33, "Y": 6}, "density_g_per_cm3": 3.225, "youngs_modulus_gpa": 157.453, "mean_coordination": 4.341, "mean_bond_length_angstrom": 1.847, "formation_energy_ev_per_atom": -1.983, "static_dielectric_constant": 8.927, "refractive_index": 1.874, "tauc_gap_ev": 5.052, "bulk_modulus_gpa": 112.527, "shear_modulus_gpa": 62.146, "electronic_dielectric_constant": 3.427, "hse06_gap_between_levels_at_gamma_ev": 4.464, "failures": [], "structure_from_the_learned_potential": {"cubic_cell_side_angstrom": 10.777, "positions_angstrom": {"Al": [[6.908, 7.772, 1.841], [6.114, 2.664, 10.245]], "N": [[4.199, 6.534, 9.455], [9.574, 1.368, 7.703], [6.121, 4.185, 2.945], [6.082, 0.528, 5.022], [5.884, 10.746, 7.499], [0.608, 0.211, 6.515], [8.425, 4.846, 4.258], [8.47, 4.151, 1.511], [3.093, 10.008, 3.281], [1.435, 2.604, 6.589], [8.212, 8.535, 0.894], [10.029, 2.474, 4.954], [3.478, 0.804, 5.899], [9.417, 2.108, 10.4], [4.916, 1.294, 9.777], [5.7, 8.635, 2.937], [10.356, 6.028, 2.455], [6.73, 8.6, 5.667], [1.645, 2.549, 3.67], [10.698, 10.208, 10.68], [5.673, 6.341, 4.762], [7.89, 2.185, 3.476], [5.518, 4.366, 0.126], [9.288, 8.588, 4.14], [2.065, 8.26, 9.39], [7.61, 7.74, 8.712], [10.21, 8.985, 8.303], [1.97, 5.983, 0.995], [8.575, 10.048, 6.417], [10.669, 4.707, 0.033], [10.605, 2.216, 1.757], [10.585, 7.686, 0.085], [2.728, 7.133, 3.453], [7.33, 2.926, 8.831]], "O": [[0.018, 0.276, 3.723], [1.548, 5.496, 8.805], [3.814, 3.32, 2.137], [0.166, 8.926, 2.268], [7.506, 6.397, 2.709], [9.091, 10.758, 1.63], [9.922, 6.263, 8.571], [3.637, 8.432, 1.07], [6.206, 7.3, 0.21], [4.583, 9.301, 9.325], [1.121, 8.73, 4.721], [1.293, 4.98, 5.169], [9.119, 7.306, 6.424], [4.508, 6.03, 1.585], [3.511, 3.67, 5.041], [2.535, 0.808, 8.453], [6.156, 5.021, 7.427], [2.444, 2.418, 10.568], [2.861, 10.578, 10.765], [7.694, 3.21, 6.168], [6.854, 10.024, 10.014], [5.312, 2.57, 6.954], [10.041, 3.766, 8.384], [3.202, 6.756, 7.169], [4.054, 8.41, 5.233], [6.73, 2.125, 1.097], [5.07, 0.221, 1.939]], "Si": [[0.008, 5.013, 9.092], [6.868, 10.305, 6.186], [5.133, 6.0, 10.66], [8.869, 5.359, 2.623], [4.956, 4.333, 1.737], [0.104, 1.879, 3.502], [9.739, 3.391, 0.696], [5.591, 10.635, 9.154], [10.676, 9.466, 3.763], [8.991, 2.518, 8.792], [2.682, 6.692, 8.721], [1.897, 3.422, 5.147], [9.863, 9.078, 1.023], [7.351, 8.465, 10.194], [5.545, 8.044, 4.567], [3.197, 1.195, 9.896], [6.77, 5.411, 3.94], [9.964, 10.461, 7.368], [9.171, 7.588, 8.09], [2.144, 1.009, 6.889], [0.305, 6.264, 0.895], [3.029, 6.902, 1.836], [6.602, 3.474, 7.364], [8.468, 3.111, 4.763], [10.677, 1.849, 6.439], [4.367, 9.604, 2.297], [3.263, 9.106, 10.245], [10.053, 0.859, 0.623], [8.47, 8.573, 5.568], [0.43, 8.818, 9.724], [7.307, 3.114, 2.236], [2.725, 8.679, 4.2], [5.068, 1.057, 6.372]], "Y": [[3.751, 1.461, 3.716], [1.814, 3.589, 1.38], [10.761, 6.608, 4.585], [3.476, 5.796, 5.248], [7.14, 0.218, 2.78], [5.654, 7.022, 7.594]]}}, "structure_relaxed_by_dft": {"cubic_cell_side_angstrom": 10.765, "positions_angstrom": {"Al": [[6.898, 7.772, 1.838], [6.102, 2.661, 10.241]], "N": [[4.182, 6.532, 9.455], [9.562, 1.363, 7.7], [6.11, 4.189, 2.947], [6.075, 0.542, 5.016], [5.891, 10.749, 7.49], [0.614, 0.216, 6.519], [8.423, 4.846, 4.251], [8.455, 4.154, 1.504], [3.076, 9.998, 3.268], [1.448, 2.606, 6.589], [8.219, 8.505, 0.885], [10.021, 2.477, 4.958], [3.48, 0.805, 5.889], [9.399, 2.106, 10.384], [4.906, 1.293, 9.769], [5.681, 8.627, 2.927], [10.359, 6.014, 2.46], [6.719, 8.612, 5.645], [1.641, 2.533, 3.667], [10.694, 10.201, 10.663], [5.673, 6.345, 4.77], [7.877, 2.191, 3.485], [5.508, 4.36, 0.124], [9.268, 8.574, 4.122], [2.061, 8.244, 9.37], [7.593, 7.728, 8.695], [10.194, 8.97, 8.287], [1.973, 5.972, 0.985], [8.569, 10.034, 6.408], [10.655, 4.699, 0.027], [10.576, 2.204, 1.763], [10.576, 7.68, 0.089], [2.732, 7.124, 3.454], [7.311, 2.928, 8.824]], "O": [[0.008, 0.268, 3.731], [1.541, 5.479, 8.774], [3.811, 3.3, 2.127], [0.184, 8.911, 2.268], [7.498, 6.401, 2.707], [9.083, 10.733, 1.626], [9.912, 6.258, 8.563], [3.637, 8.414, 1.063], [6.197, 7.293, 0.212], [4.597, 9.279, 9.307], [1.118, 8.712, 4.728], [1.297, 4.967, 5.156], [9.098, 7.291, 6.409], [4.501, 6.02, 1.593], [3.52, 3.662, 5.011], [2.537, 0.785, 8.442], [6.132, 5.035, 7.421], [2.422, 2.404, 10.555], [2.869, 10.549, 10.751], [7.691, 3.226, 6.177], [6.86, 10.019, 10.004], [5.298, 2.586, 6.942], [10.017, 3.76, 8.36], [3.195, 6.751, 7.158], [4.046, 8.408, 5.23], [6.724, 2.123, 1.104], [5.065, 0.223, 1.927]], "Si": [[0.003, 5.0, 9.078], [6.867, 10.309, 6.173], [5.126, 5.996, 10.651], [8.863, 5.359, 2.614], [4.95, 4.325, 1.737], [0.097, 1.869, 3.508], [9.724, 3.386, 0.695], [5.591, 10.628, 9.146], [10.664, 9.444, 3.763], [8.967, 2.514, 8.778], [2.673, 6.677, 8.713], [1.905, 3.408, 5.141], [9.86, 9.074, 1.026], [7.353, 8.454, 10.18], [5.534, 8.043, 4.556], [3.192, 1.184, 9.885], [6.764, 5.412, 3.941], [9.958, 10.447, 7.354], [9.155, 7.576, 8.076], [2.15, 1.006, 6.879], [0.305, 6.256, 0.895], [3.02, 6.89, 1.839], [6.589, 3.486, 7.364], [8.463, 3.117, 4.771], [10.674, 1.858, 6.447], [4.349, 9.595, 2.284], [3.267, 9.077, 10.22], [10.039, 0.859, 0.615], [8.456, 8.564, 5.552], [0.428, 8.806, 9.708], [7.299, 3.117, 2.242], [2.718, 8.671, 4.194], [5.065, 1.071, 6.367]], "Y": [[3.762, 1.455, 3.708], [1.816, 3.583, 1.384], [10.732, 6.576, 4.609], [3.48, 5.778, 5.25], [7.129, 0.232, 2.776], [5.629, 7.04, 7.579]]}}, "run_times": ["melt and quench on the learned potential PET-MAD-S 1.6 (with VASP's single points, to correct its pressure), 6 runs (97 to 102 atoms): 4,097 to 6,505 s each on 4 vCPUs (AMD EPYC, Intel Xeon).", "r²SCAN+rVV10 relaxation in VASP, 6 runs (97 to 102 atoms): 164 to 439 s each on 16 vCPUs (AMD EPYC, Intel Xeon).", "r²SCAN response to a field in VASP, 4 runs (97 to 102 atoms): 636 to 1,501 s each on 16 vCPUs (AMD EPYC, Intel Xeon).", "r²SCAN+rVV10 force constants in VASP, 4 runs (97 to 102 atoms): 346 to 891 s each on 16 vCPUs (AMD EPYC).", "r²SCAN+rVV10 elastic constants in VASP, 6 runs (97 to 102 atoms): 531 to 984 s each on 16 vCPUs (AMD EPYC, Intel Xeon).", "HSE06 levels in VASP, 4 runs (97 to 102 atoms): 83 to 101 s each on 16 vCPUs (AMD EPYC, Intel Xeon).", "r²SCAN optical spectrum in VASP, 4 runs (97 to 102 atoms): 305 to 882 s each on 16 vCPUs (AMD EPYC, Intel Xeon)."]}